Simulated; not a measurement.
{"formula": "CeIr3Si2", "space_group": "Imma", "property": "Bader charges", "method": {"name": "r²SCAN, with Bader's analysis of the density", "program": "our DFT code", "known_error": "In our tests on over 100 crystals, our DFT code's and VASP's mean charges of an element differed by 0.01 e in the median, and by about 0.3 e at most, in perchlorates, where our DFT code's match a calculation with all the electrons."}, "notes": ["Sites are numbered by element in the order of the structure's list, and are given only where an element's atoms differ by 0.05 e or more.", "A Bader charge is not an oxidation state: in a salt it's usually smaller, and in an alloy it also counts how the atoms share the space.", "Our own script averages the atoms' charges, and gives any maximum of the density on a bond between two like atoms of a non-metal or metalloid to those atoms.", "Electrons between the atoms, as in an electride, count as an atom's unless the density has a maximum there.", "The values leave out spin–orbit coupling.", "The remaining notes are on the crystal's structure and ground state.", "r²SCAN leaves the 4f electron of trivalent Ce at the Fermi level, which can make an insulator a metal. A partly filled 4f shell has several states in r²SCAN, and a calculation can end in one that is up to 0.1 eV per atom above the lowest.", "r²SCAN can give a metal moments that are too large, or that the real one lacks, and can choose the wrong order."], "caution": "The crystal's structure or ground state is in some doubt; see the notes after the results.", "structure": {"cell": {"a": 7.176, "b": 9.754, "c": 5.615}, "sites": [["Ce", "4e", 0, 0.25, 0.7186], ["Ir", "4c", 0.25, 0.25, 0.25], ["Ir", "8f", 0.2813, 0, 0], ["Si", "8h", 0, 0.079, 0.2]], "relaxed_in": "r²SCAN", "starting_structure": "a measured one from the Crystallography Open Database"}, "values": {"mean_charges_e": {"Ce": 1.65, "Ir": -1.27, "Si": 1.08}, "charges_of_unlike_sites_e": {"Ir1": -1.16, "Ir2": -1.33}, "mean_basin_volumes_Å3": {"Ce": 18.8, "Ir": 20.1, "Si": 9.5}}, "ground_state": {"method": "r²SCAN", "program": "our DFT code", "energy_above_hull_meV_per_atom": 27, "magnetic_order": "ferromagnetic", "kind_of_order_is_decided_in_this_method": false}, "notes_on_the_results": {"notes": ["The remaining notes are on the crystal's structure and ground state.", "Learned potentials relaxed some other structures of this formula and put them higher, and DFT didn't calculate them, so one may still be lower.", "The magnetic order is undecided, since the lowest states are too close to rank with confidence."]}, "run_times": {"this_property": ["Our DFT code, r²SCAN single point with Bader charges (24 atoms, 288 k-points, spin-polarised): 8.7 min on 16 vCPUs (AMD EPYC)."]}}